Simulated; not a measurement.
{"formula": "Ca2MnPd7P3", "space_group": "I-4m2", "property": "electric field gradients and quadrupole couplings", "method": {"name": "r²SCAN", "program": "dft", "known_error": "In our tests on 74 crystals, none a known magnet or with a U, 83 quadrupole couplings lay typically 10% from the measured ones, but small ones can be far off, and in four salts with nearly degenerate d orbitals Fe's Mössbauer splittings were mostly 1.6 to 3 times too large."}, "notes": ["The gradients are for atoms at rest. Vzz is the tensor's principal value of largest size. A coupling is the size of eQVzz/h, for the isotope's tabulated quadrupole moment Q (Stone, IAEA, INDC(NDS)-0833, 2021). A site's number counts its element's sites in the structure's order.", "The gradients are those of the magnetic state, whose order, uneven filling of the orbitals or slight distortion can give a site a gradient or an asymmetry that the structure's symmetry forbids. Where it makes a site's atoms differ, the largest is given. An NQR line leaves out the hyperfine field of that order, which would split it.", "The remaining notes are on the crystal's structure and ground state.", "r²SCAN can give a metal moments that are too large, or that the real one lacks, and can choose the wrong order."], "caution": "Some of these results are doubtful; see the notes after them.", "values": {"sites": {"Ca": {"Vzz_1e21_V_per_m2": 0.83, "asymmetry": 0.58, "isotope": "43Ca", "quadrupole_coupling_size_MHz": 0.818, "highest_NQR_line_MHz": 0.169}, "Mn": {"Vzz_1e21_V_per_m2": 0.42, "asymmetry": 0.0, "Vzz_axis": "along c", "isotope": "55Mn", "quadrupole_coupling_size_MHz": 3.37, "highest_NQR_line_MHz": 1.01}, "Pd1": {"Vzz_1e21_V_per_m2": null}, "Pd2": {"Vzz_1e21_V_per_m2": null}, "Pd3": {"Vzz_1e21_V_per_m2": null}, "Pd4": {"Vzz_1e21_V_per_m2": null}, "P1": {"Vzz_1e21_V_per_m2": 3.01, "asymmetry": 0.0}, "P2": {"Vzz_1e21_V_per_m2": 0.87, "asymmetry": 0.69}}}, "structure": {"cell": {"a": 4.084, "c": 26.231}, "sites": [["Ca", "4e", 0, 0, 0.1642], ["Mn", "2a", 0, 0, 0], ["Pd", "2b", 0, 0, 0.5], ["Pd", "4e", 0, 0, 0.2907], ["Pd", "4f", 0, 0.5, 0.0717], ["Pd", "4f", 0, 0.5, 0.5727], ["P", "2c", 0, 0.5, 0.25], ["P", "4e", 0, 0, 0.3793]], "relaxed_in": "r²SCAN", "starting_structure": "a calculated one, made by putting other elements into a structure from the Materials Project or the Crystallography Open Database and relaxing it with the learned potential PET-OMat"}, "ground_state": {"method": "r²SCAN", "program": "dft", "energy_above_hull_meV_per_atom": 0, "magnetic_order": "antiferromagnetic", "kind_of_order_is_decided_in_this_method": false}, "notes_on_the_results": {"notes": ["In 10²¹ V/m², Vzz comes out as +0.52 (asymmetry 0.00) at Pd1, +12.2 (asymmetry 0.69) at Pd2, −1.84 (asymmetry 0.01) at Pd3 and +2.29 (asymmetry 0.57) at Pd4. That isn't given as a value, since it's what is left of large parts that cancel, on which our codes have disagreed.", "At Mn, a coarser mesh of k-points changes the gradient by 15%.", "By Löwdin's projections, Mn's d orbitals hold 5.38 electrons, and dxy + dx²−y² − (dxz + dyz)/2 − dz² is −0.01, with z along the axis of Vzz. These counts move charge from anions to cations, so they compare only between sites with like neighbours, and to about 0.03 electron. A positive imbalance makes Vzz more positive, but uneven p orbitals, which aren't counted, often outweigh it.", "At Ca, P1 and P2, a coarser mesh of k-points may change the gradient by up to a quarter, or by 0.04 × 10²¹ V/m² where it is small.", "The remaining notes are on the crystal's structure and ground state.", "The magnetic order is undecided, since the lowest states are too close to rank with confidence."]}, "run_times": {"this_property": ["r²SCAN single point with electric field gradients, 2 runs (26 atoms, spin-polarised): 60 s (128 k-points) and 85 s (242 k-points) on 16 vCPUs (AMD EPYC).", "r²SCAN single point (26 atoms, 200 k-points, spin-polarised): 94 s on 16 vCPUs (AMD EPYC).", "Together these used 64 vCPU-minutes."]}}